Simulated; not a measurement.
{"material": "amorphous Sb₁₁Te₈₉", "nominal_atomic_percent": {"Sb": 11.0, "Te": 89.0}, "how_its_cells_were_made": "A learned potential (a NEP) cooled 6 melts of about 100 atoms (starting temperature 1200 K) at 0.7 to 6.3 K/ps, under 0.3 GPa, and another, PET-MAD, annealed them. VASP, in r²SCAN+rVV10 without spin, then relaxed each glass's atoms and volume at 0 K. The melts were cooled under a load, which was chosen to bring six trial glasses near their measured densities. So fast a quench leaves more disorder than a real glass has, and the composition may really crystallise or unmix.", "remarks": ["Some of these results are doubtful; see the notes after them."], "cell": "Number 5 of 5. One cell's values scatter about the glass's.", "atoms_in_the_cell": {"Sb": 10, "Te": 87}, "structure": {"method": "A learned potential's quench, last relaxed in r²SCAN+rVV10 by our DFT code.", "cubic_cell_side_angstrom": 15.15, "positions_angstrom": {"Sb": [[9.89, 7.73, 0.85], [13.78, 11.16, 9.91], [8.64, 14.48, 14.36], [12.72, 0.45, 6.01], [6.46, 14.88, 7.03], [6.56, 0.54, 2.42], [3.21, 1.18, 4.55], [2.18, 14.47, 14.4], [11.83, 5.47, 13.0], [9.57, 2.89, 4.43]], "Te": [[10.29, 1.24, 13.0], [15.14, 4.06, 1.1], [5.95, 12.71, 8.97], [3.63, 14.4, 2.5], [4.49, 3.99, 12.18], [11.46, 7.02, 10.68], [5.57, 1.73, 9.11], [13.97, 11.85, 13.29], [14.91, 6.74, 14.73], [6.01, 2.02, 4.75], [8.12, 1.52, 11.12], [8.7, 5.38, 3.26], [12.62, 3.1, 0.39], [7.94, 10.36, 14.72], [9.01, 2.05, 1.81], [1.74, 5.06, 5.25], [1.56, 1.59, 10.85], [2.82, 4.0, 2.91], [1.35, 10.55, 3.47], [5.87, 5.45, 6.75], [2.86, 14.44, 6.74], [9.11, 4.81, 13.7], [6.24, 9.89, 10.92], [4.64, 2.11, 0.72], [2.8, 7.96, 2.58], [6.51, 8.92, 3.94], [8.12, 4.42, 11.14], [5.82, 8.42, 14.78], [14.95, 9.55, 11.97], [3.88, 14.44, 10.1], [4.23, 8.25, 5.45], [8.13, 13.15, 11.87], [11.29, 2.62, 9.22], [8.09, 10.89, 7.16], [1.79, 8.84, 8.82], [14.29, 13.74, 4.54], [8.78, 7.04, 5.56], [13.11, 4.76, 5.94], [4.56, 12.4, 4.98], [4.86, 13.6, 12.69], [0.42, 14.16, 12.13], [10.6, 12.04, 7.7], [2.39, 11.67, 14.87], [8.57, 8.47, 8.63], [10.85, 12.44, 11.56], [13.24, 13.92, 8.36], [14.3, 9.56, 4.8], [12.46, 11.93, 3.51], [0.39, 1.62, 2.7], [5.97, 7.41, 8.77], [0.63, 6.14, 11.4], [2.35, 7.71, 14.93], [5.12, 5.7, 2.83], [9.22, 0.01, 7.84], [7.49, 3.51, 7.89], [11.87, 14.94, 10.78], [11.91, 8.87, 14.38], [10.83, 12.7, 14.87], [10.88, 4.85, 7.51], [2.1, 3.0, 13.19], [4.58, 10.63, 7.12], [6.16, 1.39, 13.4], [15.09, 7.41, 7.3], [11.22, 14.13, 2.17], [10.25, 9.05, 12.17], [5.35, 4.85, 0.14], [13.77, 1.15, 13.85], [6.53, 7.41, 12.25], [7.33, 13.04, 4.69], [10.09, 14.79, 5.09], [4.82, 10.24, 2.01], [14.0, 7.98, 2.14], [0.89, 11.35, 8.24], [15.07, 11.23, 0.87], [11.79, 6.32, 2.4], [12.1, 9.66, 8.13], [10.73, 8.91, 4.91], [14.96, 5.13, 8.98], [9.48, 9.93, 2.61], [3.4, 6.58, 11.41], [3.92, 10.88, 12.05], [12.41, 2.91, 3.91], [6.43, 12.36, 0.78], [14.83, 14.79, 0.87], [12.98, 3.43, 11.31], [2.88, 3.34, 7.14], [0.9, 1.33, 7.5]]}}, "density": {"method": "The volume that VASP's r²SCAN+rVV10 gave after the learned potential's quench.", "known_error": "It was about 4% under the measured density in 32 chalcogenide glasses and films.", "g_per_cm3": 5.88}, "thermal_conductivity": {"method": "Calculated by the harmonic theory of Allen and Feldman, in r²SCAN+rVV10 without spin, by our plane-wave PAW DFT code. That relaxed the cell's atoms again at its volume, to 0.003 eV/Å, and found its force constants by perturbation theory, at 300 eV and Γ. They were interpolated to 4×4×4 wavevectors. The long-ranged forces of the Born charges are left out in this cell, where the filled and empty levels at that k-point, which may be a defect's, lie within 0.5 eV, and the levels there are smeared by 0.05 eV. A mode's diffusivity sums its couplings to the others by the heat flux, and we gave that sum's delta function a Gaussian's standard deviation of 0.26 meV, which is four spacings of the lower half of the modes. The modes have Bose–Einstein statistics, and the structure is frozen at every temperature. Anharmonicity, the long free paths of sound waves, any electrons' heat and a film's interfaces are left out.", "known_error": "It usually reads low, and it failed its check on changes. For about 35 chalcogenide glasses and films at room temperature, it gave a median of about 0.75 of the measured value, and 0.6 to 1.15 for eight in ten. Most bulk selenides read about 0.7, as did Ge₂Sb₂Te₅, the best-measured film, while one laboratory's films and two Te-rich glasses mostly read high. It followed the changes among bulk Ge–Ga–Se glasses, but among like tellurides it did worse than assuming none. Other temperatures are unchecked, and many such glasses soften or crystallise below 600 K.", "cautions": ["Some of these results are doubtful; see the notes after them."], "at_300_k_w_per_m_k": 0.151, "along_x_y_and_z_at_300_k_w_per_m_k": [0.138, 0.155, 0.16], "by_temperature_w_per_m_k": {"100 K": 0.143, "150 K": 0.148, "200 K": 0.149, "250 K": 0.15, "300 K": 0.151, "400 K": 0.151, "500 K": 0.152, "600 K": 0.152}, "notes_on_the_results": {"cautions": ["In this cell, some interpolated modes away from Γ are imaginary, and are left out.", "In this cell, halving or doubling the Gaussian changes the value at 100 K by 11%."]}}, "notes_on_the_results": {"remarks": ["4 of the 6 melts showed Bragg peaks at first, and ended amorphous only when cooled again, faster.", "1 of the 6 melts ended with crystallites or stacked layers, and is left out."]}, "run_times": ["r²SCAN+rVV10 relaxation, perturbation theory and Allen–Feldman sums in our DFT code (97 atoms): 3,719 s on 16 vCPUs (AMD EPYC)."]}